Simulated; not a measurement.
{"step": "CH2CHC(O)CHCHCHCH* + O* → CH2CHC(O)CHCHCHC* + OH*", "face": "Ni(111)", "about": "Part of a network of reactions for the thermal atomic layer deposition of Ni on itself. The slab was cut from the crystal at rev-vdW-DF2's lattice (a = 3.497 Å), and is 6.1 Å thick, with its lowest 50% of atoms held. It's a magnet in rev-vdW-DF2, with up to 0.7 μB on an atom, and the learned potentials that proposed its structures take no spin. In rev-vdW-DF2's tests of this slab with Cl, CO and an adatom, a finer k-mesh than the energies' moved an energy of adsorption by up to 0.01 eV (0.8%), a wider cell (where the site was the same) by 0.007 eV (0.4%), and more held layers by 0.01 eV (0.6%), where the percentages are of those energies' mean size. r²SCAN+rVV10 makes the clean slab a stronger magnet than rev-vdW-DF2 does (0.81 μB an atom against 0.65), and can stand apart on it: counted from CH₄ and H₂, it puts a C atom 0.48 eV higher, against at most 0.13 on the pure metals without spin.", "method": "Plane-wave PAW DFT in our DFT code. rev-vdW-DF2 made the structures and vibrations, from starts that learned potentials proposed, and r²SCAN+rVV10, optB88-vdW and RPBE are single points on those structures. optB88-vdW is close kin to rev-vdW-DF2, so their agreement shows little, and RPBE has no dispersion, so it binds large fragments too weakly. A star marks what is adsorbed. Each fragment is alone in its cell on a clean face, where a film that grows is crowded and rough. Energies are electronic, with no zero-point energy unless they say so. The slab is Ni64, with its lowest 32 atoms held, in a cell of 0.85 nm² by 22.5 Å, with a dipole correction. Its k-mesh is 2×2 shifted for structures and 3×3 shifted for energies, which are extrapolated from a Gaussian smearing of 0.2 eV. Each energy had a search for lower electronic states. rev-vdW-DF2's also tested for a magnet, and the other methods have spin only where it found one. Wavenumbers are with the slab held still, so by the reduced mass the stretch of a bond to one of its atoms is too low, by up to about half where that atom is much the lighter. Reactants and products are each at their lowest found, and apart, from runs that aren't among those timed here. Atoms count as bonded within 1.22 times the sum of their covalent radii plus 0.1 Å, and hollows of different stacking aren't told apart.", "search": "The learned potential PET-MAD began 18 scans and 40 guesses with the bonds half made, and refined the lowest, which it also tried at 24 other places. Another learned potential climbed from 32 copies of the lowest tops. DFT tried 3 of the lowest paths, and a lower one may exist. Moves between sites and conformers are taken to be faster than the step. One calculator jumped between all these structures, which is the likely cause of any warning on its trajectory's energy.", "known_errors": ["Against 15 barriers of small molecules on Ru, Rh, Ir and NiAl, derived from measurements (three are those of functionals that match molecular beams, one of them RPBE), the mean absolute error was 0.41 eV (46% of the mean size) in rev-vdW-DF2, 0.50 (55%) in r²SCAN+rVV10, 0.35 (39%) in optB88-vdW and 0.16 (18%) in RPBE. On average rev-vdW-DF2 put the 7 from the gas 0.56 eV (77%) too low, the 5 splittings on the surface 0.29 eV (31%) too low and the 3 recombinations 0.28 eV (22%) too high. In rev-vdW-DF2, 29 differences between them of over 0.2 eV (0.87 on average) were 58% off, and 86% had the right sign. So rev-vdW-DF2 missed our pass mark (0.2 eV and 25%, with differences under 50% off and 85% right in sign). RPBE met it. Trends between faces are barely tested. No measured case had a halogen, a precursor or a large ligand, or was on Mo or a silicide.", "A random 162 steps were searched again on PET-MAD alone, about three times as hard and from another seed. In rev-vdW-DF2 its top was over 0.1 eV lower (about 14% of a typical barrier) in 24, and that much higher in 11. Only 10 of the lower ones were converged saddles that lead to the products, and those were at most 0.5 eV lower.", "As a test of the program alone, VASP made r²SCAN+rVV10 single points on the same structures for 1099 steps of smaller fragments without spin. Its barriers differed from our DFT code's by a mean 0.004 eV (0.6% of their mean size), and by at most 0.03."], "outcome": "The top is a saddle that was converged on DFT's forces, with a negative curvature along its mode. DFT relaxations from its two sides gave the structures before and after it. Those could stop at 0.05 eV/Å, so either may be a shelf and no true minimum.", "top_above_the_reactants_eV": {"rev-vdW-DF2": 1.28, "r²SCAN+rVV10": 1.22, "optB88-vdW": 1.32, "RPBE": 1.34, "range": "0.12 eV, 9% of their mean size (0.10 eV without RPBE)"}, "reaction_energy_eV": {"rev-vdW-DF2": 0.18, "r²SCAN+rVV10": 0.01, "optB88-vdW": 0.2, "RPBE": 0.21, "range": "0.20 eV, 133% of their mean size (0.19 eV without RPBE)", "signs": "too near zero to tell"}, "rates": {"about": "By transition-state theory, at kT/h over the highest in free energy of the top and the two sides, with no tunnelling, diffusion or count of equivalent paths. Where two fragments meet, a constant is per site, and is to be multiplied by both coverages. The adsorbate's atoms vibrate harmonically on a rigid slab, with imaginary modes and those under 50 cm⁻¹ raised to that, which understates the entropy of what is loosely bound.", "°C": [200, 300, 400], "forward": {"rev-vdW-DF2_zero_point_change_to_the_top_eV": -0.14, "rev-vdW-DF2_prefactor_over_the_top_at_300_°C_per_s": "1.1e+13", "log10_rate_constant_per_s": {"rev-vdW-DF2": [0.8, 3.0, 4.5], "r²SCAN+rVV10": [1.4, 3.5, 5.0], "optB88-vdW": [0.4, 2.7, 4.3], "RPBE": [0.1, 2.5, 4.1], "range": [1.3, 1.0, 0.9], "range_without_RPBE": [1.0, 0.8, 0.7]}}, "backward": {"rev-vdW-DF2_zero_point_change_to_the_top_eV": -0.13, "rev-vdW-DF2_prefactor_over_the_top_at_300_°C_per_s": "7.3e+12", "log10_rate_constant_per_s": {"rev-vdW-DF2": [2.4, 4.2, 5.5], "r²SCAN+rVV10": [1.3, 3.3, 4.8], "optB88-vdW": [2.2, 4.1, 5.4], "RPBE": [2.1, 4.0, 5.3], "range": [1.1, 0.9, 0.7], "range_without_RPBE": [1.1, 0.9, 0.7]}}}, "in_rev-vdW-DF2": {"apart": {"CH2CHC(O)CHCHCHCH*": "C to 3 Ni; C to 1 Ni (×6); O to 1 Ni", "O*": "O to 3 Ni", "CH2CHC(O)CHCHCHC*": "C to 3 Ni; C to 1 Ni (×5); O to 1 Ni; C to 2 Ni", "OH*": "O to 3 Ni"}, "along_the_path": {"before": {"eV_against_the_top_on_the_structures_mesh": -1.01, "parting_C1–H2_Å": 1.1, "forming_H2–O16_Å": 2.28, "bonded": "C to 2 Ni; C to 1 Ni (×6); O to 1 Ni; O to 3 Ni"}, "top": {"eV_against_the_top_on_the_structures_mesh": 0.0, "parting_C1–H2_Å": 1.44, "forming_H2–O16_Å": 1.26, "bonded": "C to 3 Ni; H to 1 Ni; C to 1 Ni (×6); O to 1 Ni; O to 3 Ni"}, "after": {"eV_against_the_top_on_the_structures_mesh": -0.66, "parting_C1–H2_Å": 2.47, "forming_H2–O16_Å": 0.98, "bonded": "C to 3 Ni; C to 1 Ni (×6); O to 1 Ni; O to 2 Ni"}}, "at_the_top": {"bonds_to_the_slab_Å": {"C1–Ni(s)": [1.86, 1.99, 2.01], "H2–Ni(s)": [1.83], "C3–Ni(s)": [2.06], "C5–Ni(s)": [2.15], "C7–Ni(s)": [2.02], "C9–Ni(s)": [2.13], "O10–Ni(s)": [1.94], "C11–Ni(s)": [2.07], "C13–Ni(s)": [2.03], "O16–Ni(s)": [1.87, 1.9, 2.08]}, "own_bonds_Å": {"C1–C3": 1.42, "C3–C5": 1.46, "C5–C7": 1.43, "C7–C9": 1.47, "C9–O10": 1.32, "C9–C11": 1.45, "C11–C13": 1.44}, "bader_charge_e": -1.72, "bader_charges_e": {"C1": -0.52, "C3": -0.08, "C5": -0.09, "C7": -0.11, "C9": 0.63, "O10": -1.06, "C11": -0.11, "C13": -0.14, "O16": -0.94}, "work_function_eV": {"clean": 5.33, "with_it": 4.56}, "d_band_centre_of_the_bonded_atoms_when_clean_eV": -1.46, "moment_of_the_cell_μB": {"clean": 41.45, "with_it": 39.05}, "largest_move_of_a_slab_atom_Å": 0.16, "wavenumbers_cm-1": "1627i 68 107 136 232 262 284 311 325 335 352 385 404 417 430 456 465 479 563 613 631 694 783 811 836 862 880 907 921 983 1034 1089 1140 1152 1195 1238 1305 1311 1352 1375 1409 1420 2943 2998 3009 3018 3023 3043", "structure_Å": "C1 0.00 0.00 1.33; H2 -1.39 0.08 1.67; C3 1.16 0.39 2.05; H4 1.14 1.25 2.73; C5 2.38 -0.41 2.05; H6 3.30 0.10 2.35; C7 2.41 -1.83 2.02; H8 1.52 -2.41 2.29; C9 3.70 -2.53 1.99; O10 4.81 -1.83 1.92; C11 3.73 -3.97 2.07; H12 2.82 -4.48 2.40; C13 4.97 -4.72 2.01; H14 5.87 -4.14 2.24; H15 4.95 -5.70 2.51; O16 -2.60 0.01 1.33; Ni(s) -0.08 -1.32 0.02; Ni(s) -1.24 0.95 0.07; Ni(s) 1.22 0.92 0.06; Ni(s) 2.39 -1.27 0.08; Ni(s) 3.60 -3.45 0.07; Ni(s) 4.90 -1.31 0.06; Ni(s) 4.92 -5.47 0.13; Ni(s) -2.54 -1.34 0.03; Ni(s) -3.77 0.89 0.11"}}, "run_times": ["a search for a fragment's poses with the learned potential PET-MAD (79 atoms): 762 s on 16 vCPUs (AMD EPYC).", "a search for a step's saddles with the learned potential PET-MAD (80 atoms): 2,078 s on 16 vCPUs (Intel Xeon).", "rev-vdW-DF2 search for a saddle and its ends in our DFT code, with the learned potential PET-MAD choosing the steps (80 atoms): 1,269 s on 16 vCPUs (AMD EPYC).", "rev-vdW-DF2 relaxation of a slab in our DFT code (64 atoms): 78 s on 16 vCPUs (AMD EPYC).", "rev-vdW-DF2 single point on a slab in our DFT code, with a search for lower electronic states, 3 runs (64 to 80 atoms): 145 to 280 s each on 16 vCPUs (AMD EPYC, Intel Xeon).", "r²SCAN+rVV10 single point on a slab in our DFT code, with a search for lower electronic states, 2 runs (64 to 80 atoms): 550 to 1,367 s each on 16 vCPUs (Intel Xeon).", "optB88-vdW single point on a slab in our DFT code, with a search for lower electronic states, 2 runs (64 to 80 atoms): 158 to 262 s each on 16 vCPUs (AMD EPYC, Intel Xeon).", "RPBE single point on a slab in our DFT code, with a search for lower electronic states, 2 runs (64 to 80 atoms): 316 to 384 s each on 16 vCPUs (Intel Xeon).", "searches for saddles and their ends with a learned potential, and not DFT (80 atoms): 14 s on one shared H100.", "rev-vdW-DF2 force constants of an adsorbate by finite differences in our DFT code, 3 runs (80 atoms): 721 to 953 s each on 16 vCPUs (AMD EPYC, Intel Xeon)."]}